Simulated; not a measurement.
{"formula": "CaSnSb", "space_group": "P4/nmm", "property": "orbital make-up of the electronic states", "method": {"name": "r²SCAN+rVV10, with Löwdin's projections of the states", "program": "our DFT code", "known_error": "In our tests on 61 crystals, our DFT code and VASP agreed within 0.05 eV on a centre and 1 point on a share nine times in ten, but another choice of orbitals often changes a share by 10 to 60% of itself, and typically moves a centre by 0.1 eV, or by 0.3 for an early metal's d and 0.7 for a metal's p."}, "notes": ["Our DFT code projects the states on free atoms' orbitals, made orthogonal by Löwdin's method, and our own script averages over energy, so counts and shares are approximate.", "A shell's centre is the mean energy of the middle 80% of its filled states, over all its element's atoms, and its marks are the means around their 10% and 90% points. Its count includes its share of the bonds, so a formally empty shell has one too.", "Energies are from the Fermi level, and states are counted down to −17 eV. A shell may have gaps between its marks, so its centre is a mean and needn't be a level. Weight in a distant band can pull a mark far out, and the centre too.", "Densities of states are of both spins, and are converged to about 5%, except beside narrow peaks and in dips. Those at the Fermi level are averaged over about 0.1 eV, so beside a steep edge they take in its tail.", "The rest of the states lies in shells that aren't named, such as most elements' outer s, or in no orbital, as between the atoms. Most metals' empty p shells aren't projected on, so their neighbours' counts and shares take in part of that weight.", "The empty d shell of Ca is projected on for the shares, and not for the counts.", "The d shell of Ca is wide enough to take in part of the neighbours' states, so its weight at the Fermi level can be too high.", "These states are calculated without spin–orbit coupling, which would split Sb 5p and Sn 5p."], "values": {"filled_shells": {"Sn 5s": {"electrons_per_atom": 1.6, "centre_eV": -7.16, "lower_mark_eV": -9.9, "upper_mark_eV": -3.0}, "Sn 5p": {"electrons_per_atom": 2.6, "centre_eV": null, "lower_mark_eV": null, "upper_mark_eV": -0.9}, "Sb 5s": {"electrons_per_atom": 1.7, "centre_eV": -8.95, "lower_mark_eV": -9.9, "upper_mark_eV": -5.8}, "Sb 5p": {"electrons_per_atom": 4.4, "centre_eV": -1.91, "lower_mark_eV": -3.9, "upper_mark_eV": -0.7}}, "states_at_the_fermi_level_per_eV_per_atom": 0.27, "mean_states_per_eV_per_atom_in_ranges_from_the_fermi_level": {"−1.5 to 0 eV": 0.53, "−0.3 to 0 eV": 0.27, "0 to 0.3 eV": 0.29, "0 to 1.5 eV": 0.24}, "shares_at_the_fermi_level_percent": {"Sb 5p": 39, "Sn 5p": 38, "Ca 3d": 14, "Sn 5s": 6, "the rest": 4}, "states_at_the_fermi_level_per_eV_per_atom_of_its_element": {"Ca 3d": 0.11, "Sn 5s": 0.047, "Sn 5p": 0.31, "Sb 5s": 0.003, "Sb 5p": 0.32}}, "structure": {"origin_choice": 2, "cell": {"a": 4.438, "c": 9.356}, "sites": [["Ca", "2c", 0.25, 0.25, 0.175], ["Sn", "2c", 0.25, 0.25, 0.5366], ["Sb", "2c", 0.25, 0.25, 0.8319]], "relaxed_in": "r²SCAN+rVV10", "starting_structure": "a calculated one from the Alexandria database"}, "ground_state": {"method": "r²SCAN+rVV10", "program": "our DFT code", "energy_above_hull_meV_per_atom": 44, "magnetic_order": "none"}, "notes_on_the_results": {"notes": ["Part of Sn 5p lies far down, among the s bands, which pull its lower mark down to −7.9 eV, and can pull its centre too, which comes out at −2.98 eV, so neither is given as a value.", "Within 1.5 eV of the Fermi level the density of states, per eV and atom and averaged over about 0.1 eV, is highest (0.85) at −1.25 eV. It stays above half of that from −2.78 to −0.63 eV, which reaches beyond those 1.5 eV. Within 1.5 eV of the Fermi level it is lowest (0.17) at +0.90 eV."]}, "run_times": {"this_property": ["Our DFT code, r²SCAN+rVV10 single point with density of states, 2 runs (6 atoms, 256 k-points, 1,575-point k-mesh for the density of states): 11 to 13 s each on 16 vCPUs (AMD EPYC).", "Of these, the runs added for the analysis of the shells (methods run: r²SCAN+rVV10) used 2.9 vCPU-minutes.", "Of these, the runs added for the analysis of the Fermi level (methods run: r²SCAN+rVV10) used 3.5 vCPU-minutes.", "A calculation may also rest on runs that weren't added for it."]}}